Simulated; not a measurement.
{"formula": "CaAlSiN3", "space_group": "Cc", "property": "relaxed structure and ground state", "method": {"name": "BLYP", "program": "dft", "in_general": "The crystal is relaxed with density functional theory in a plane-wave PAW code, using BLYP, a GGA functional, with spin. DFT starts from a learned potential's guess (PET-MAD or PET-OMat) where that lies near the starting structure, and from the starting structure too where the guess goes far. A few collinear magnetic orders are tried wherever a moment survives, and the relaxation keeps the starting symmetry unless such an order lowers it. All this is at 0 K, for perfectly ordered crystals, without zero-point energy, spin–orbit coupling, a Hubbard U or long-range dispersion forces.", "caveats": ["Al and Si are usually mixed on one site. Here they are ordered, in Cc."]}, "structure": {"cell": {"a": 9.959, "b": 5.723, "c": 5.109, "beta": 90.05}, "sites": [["Ca", "4a", 0, 0.1853, 0], ["Al", "4a", 0.1759, 0.3411, 0.4669], ["Si", "4a", 0.3279, 0.157, 0.9725], ["N", "4a", -0.0056, 0.251, 0.5088], ["N", "4a", 0.215, 0.3591, 0.1035], ["N", "4a", 0.293, 0.1168, 0.6297]], "relaxed_in": "BLYP", "starting_structure": "a guess, made by putting its elements into the structure of NaSi2N3 from the Materials Project", "before_relaxation": {"space_group": "Cc", "cell": {"a": 9.791, "b": 5.683, "c": 5.047, "beta": 90}, "sites": [["Ca", "4a", 0, 0.1641, 0], ["Al", "4a", 0.1707, 0.3461, 0.4715], ["Si", "4a", 0.3293, 0.1539, 0.9715], ["N", "4a", 0, 0.2733, 0.5141], ["N", "4a", 0.2191, 0.3747, 0.124], ["N", "4a", 0.2809, 0.1253, 0.624]]}}, "values": {"volume_Å3_per_atom": 12.13, "density_g_per_cm3": 3.13, "formation_energy_eV_per_atom": -1.338, "band_gap_eV": 3.46, "least_direct_gap_eV": 3.49, "magnetic_order": "none"}, "notes_on_the_results": {"notes": ["Relaxed CaAlSiN₃: space group Cc, 12 atoms in the primitive cell, 12.13 Å³ per atom, 3.13 g/cm³", "Neighbours: Ca has 5 N at 2.42 to 2.63 Å [1 more N at 3.23 Å]. Al has 4 N (2 at 1.89, 1 at 1.90 and 1 at 1.92 Å) [AlN₄ tetrahedron, angles 106 to 114°]. Si has 4 N (2 at 1.75 and 2 at 1.80 Å) [SiN₄ tetrahedron, angles 106 to 114°]. N1 has 1 Si at 1.75 Å, 1 Al at 1.89 Å (Si–N–Al 144°) and 3 Ca (1 at 2.50, 1 at 2.54 and 1 at 2.63 Å). N2 has 1 Si at 1.75 Å, 2 Al at 1.89 and 1.90 Å and 1 Ca at 2.42 Å. N3 has 2 Si at 1.80 Å, 1 Al at 1.92 Å and 1 Ca at 2.44 Å. The shortest Ca–Al distance is 3.09 Å, Ca–Si 3.10 Å, Si–Si 3.12 Å, Al–Si 3.13 Å, Al–Al 3.14 Å and Ca–Ca 3.32 Å.", "Formation energy: −1.338 eV per atom, from fcc Ca (space group Fm-3m), fcc Al (space group Fm-3m), Si (space group Fd-3m) and N₂ molecules.", "Magnetism: no moments survive from a start with parallel spins.", "Band gap (BLYP): 3.46 eV, indirect, from a point near k = (0, 0, 0.17) to Γ. At their nearest, the two edges' k-points lie 0.20 Å⁻¹ apart. The least direct gap is 3.49 eV, at Γ. Here k is in the reciprocal axes of the conventional cell."]}, "run_times": {"this_calculation": ["The learned potential PET-MAD, first guess at the structure, which DFT may not use (12 atoms): 11 s on 4 vCPUs (AMD EPYC).", "BLYP single point, 2 runs (12 atoms): 7 s (72 k-points, spin-polarised) and 9 s (256 k-points) on 4 vCPUs (AMD EPYC).", "BLYP relaxation (12 atoms, 72 k-points, 6 steps): 9 s on 4 vCPUs (AMD EPYC).", "BLYP single point with band energies, 2 runs (12 atoms, 72 k-points): 6 s (bands at 15 k-points) and 15 s (bands at 122 k-points) on 4 vCPUs (AMD EPYC).", "Together these used 3.8 vCPU-minutes."]}}